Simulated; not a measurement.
{"formula": "CdS", "space_group": "P6_3mc", "property": "the elastic constants, and the bulk, shear and Young's moduli", "method": {"name": "small strains, starting from the crystal as relaxed in vdW-DF2", "program": "VASP 6.6.1", "run_in": "vdW-DF2", "as_run": ["VASP strained the relaxed crystal, in vdW-DF2."], "in_general": "The cell is strained slightly along each independent direction, its atoms are relaxed, and the elastic constants are read from the stresses, in the ground state's own method and magnetic order. The moduli are Hill's means for a dense polycrystal at 0 K. They say how a perfect crystal gives at first, and nothing of when it yields or breaks. Our DFT code, VASP or ABINIT gives the forces and stresses, and our own scripts fit the constants to them. Outside our DFT code they also relax the atoms, and they correct VASP's stress for its cutoff."}, "notes": ["VASP strained the relaxed crystal, in vdW-DF2."], "structure": {"cell": {"a": 4.293, "c": 7.006}, "sites": [["Cd", "2b", "1/3", "2/3", 0], ["S", "2b", "1/3", "2/3", 0.3757]], "relaxed_in": "vdW-DF2", "starting_structure": "a measured one from the Crystallography Open Database"}, "values": {"bulk_modulus_in_GPa": 46, "shear_modulus_in_GPa": 15, "Young's_modulus_in_GPa": 41}, "notes_on_the_results": {"notes": ["Elastic constants in GPa (atoms relaxed under strains of about 1%, x along a and y in the plane of a and b): C₁₁ = 67.4, C₁₂ = 38.3, C₁₃ = 31.7, C₃₃ = 76.5, C₄₄ = 12.9.", "A polycrystal, by Hill's mean: bulk modulus 46.1 GPa, shear modulus 15.1 GPa, Young's modulus 40.8 GPa, Poisson's ratio 0.35."]}, "run_times": {"this_calculation": ["The learned potential PET-OMat, finite-difference Hessian to precondition DFT's relaxation, 5 runs (4 atoms): 9 to 13 s each on 4 vCPUs (AMD EPYC), summing to 51 s.", "VASP, vdW-DF2 relaxation in a fixed cell for the elastic constants, 5 runs (4 atoms, 600 k-points): from 38 s (2 steps) to 3.1 min (3 steps) on 16 vCPUs (AMD EPYC), summing to 9.1 min.", "Together these used 2.5 vCPU-hours."]}}